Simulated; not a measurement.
{"formula": "MgZnSe2", "space_group": "Pmc2_1", "property": "point defect", "of": {"defect": "Se vacancy", "site": ["Se", "2a", 0, 0.1738, 0.3841]}, "method": {"name": "r²SCAN+rVV10 supercell at one k-point, searched from several starting structures in PBEsol, corrected for its size, and set against HSE06's band edges", "program": "VASP 6.6.1, with our DFT code for the band edges and the permittivity, and pydefect 0.10.1 for the correction", "known_error": "Seven anion vacancies' levels were 0.6 eV from measured ones on average; formation energies were 0.5 eV off for Schottky and Frenkel pairs, nearly all in halides, and a like calculation of neutral oxygen vacancies was 0.8 eV off."}, "notes": ["Charges from +2 to −4 were calculated, in a supercell of 48 atoms whose images lie 9.8 Å apart. There, at one mean-value k-point, away from Γ, VASP relaxed 22 defect structures with PBEsol, and then, with r²SCAN+rVV10, the best at each charge that the defect held. A relaxation stops, often at its first step in the second functional, once it is predicted to gain under 4 meV more in the first or 8 meV in the second, and that gain is counted. One that runs out of steps may have up to 50 meV left. The size correction (after Kumagai and Oba) uses a static permittivity of 7.6 to 8.1 by axis. Of two sites it is on the one that is lowest at a charge of +2, by 0.23 eV in PBEsol. Its other charges were started only there, and on another site its levels may differ.", "The remaining notes are on the crystal's structure and ground state.", "The gap in r²SCAN+rVV10 is typically 20 to 30% too narrow, by our tests."], "caution": "Some of these results are doubtful; see the notes after them.", "structure": {"cell": {"a": 4.081, "b": 7.11, "c": 6.685}, "sites": [["Mg", "2a", 0, 0.1706, 0], ["Zn", "2b", 0.5, 0.3363, 0.4994], ["Se", "2a", 0, 0.1738, 0.3841], ["Se", "2b", 0.5, 0.3436, 0.8662]], "relaxed_in": "r²SCAN+rVV10", "starting_structure": "a calculated one from the Alexandria database"}, "values": {"host_band_gap_eV": 3.0, "stable_charges": [2, 0, -1], "transition_levels": [{"charges": "+2/0", "above_valence_band_eV": 1.65, "below_conduction_band_eV": 1.35}, {"charges": "0/-1", "above_valence_band_eV": 2.77, "below_conduction_band_eV": 0.23}], "formation_energy_with_fermi_level_at_valence_band_top_eV": {"+2": -0.76, "+1": 1.07, "0": 2.54, "-1": 5.31, "-2": 8.36}, "formation_energy_with_fermi_level_in_mid_gap_eV": 2.25, "growth_for_these_energies": {"favours_the_defect": "most", "chemical_potentials_from_elements_at_0_K_eV": {"Se": -1.66}, "in_equilibrium_with": ["the phases into which the crystal would decompose, in its place", "elemental Zn", "solid ZnSe from the Materials Project"]}, "opposite_growth": {"chemical_potentials_from_elements_at_0_K_eV": {"Se": -0.07}, "in_equilibrium_with": ["the phases into which the crystal would decompose, in its place", "solid MgSe from the Materials Project", "solid MgSe₂ from the Materials Project"], "adds_to_formation_energy_eV": 1.59}, "unpaired_electrons": {"+2": 0, "0": 0, "-1": 1}, "capture_of_a_carrier": {"charge_before": 1, "captures": "electron", "zero_phonon_line_eV": 1.53, "relaxation_energy_eV": 1.0, "mean_phonon_energy_meV": 16, "huang_rhys_factor": 61.7, "classical_barrier_to_nonradiative_capture_eV": 0.07, "emission_peak_if_radiative_eV": null, "emission_width_at_300_K_eV": null}}, "ground_state": {"method": "r²SCAN+rVV10", "program": "our DFT code", "energy_above_hull_meV_per_atom": 27, "magnetic_order": "none"}, "notes_on_the_results": {"notes": ["Aligned by the mean electrostatic potential, HSE06's valence-band top lies 0.33 eV below r²SCAN+rVV10's, and its conduction-band bottom 0.18 eV above r²SCAN+rVV10's, whose gap is 2.49 eV with the supercell's settings. Unless it is said below, a deep level stays put while those edges move, so its depth changes by that edge's shift.", "The level (+2/0) takes more than one electron at once (negative U), and there the charge +1 lies 0.17 eV higher.", "At a charge of +2, one Mg atom nearby moves 1.1 Å away from the site, and then has 4 Se at 2.47 to 2.90 Å, while one other Mg atom moves 0.7 Å away from the site. At a charge of 0, its 2 nearest Zn (at first 2.47 Å away) move about 0.3 Å inwards, and its 2 nearest Mg (at first 2.57 Å away) move about 0.35 Å inwards. At a charge of −1, with one unpaired electron and 51% of the atoms' spin on two Zn, its 2 nearest Zn (at first 2.47 Å away) move about 0.5 Å inwards, and its 2 nearest Mg (at first 2.57 Å away) move about 0.5 Å inwards.", "At a charge of −2 it or the atoms near it can rearrange, but the best such structure that was found misses being stable by 0.05 eV where it comes nearest: one Zn atom nearby moves 1.0 Å towards the site, and then has 3 Se at 2.60 to 3.14 Å and 1 Mg at 2.69 Å, while one other Zn atom moves 0.9 Å towards the site.", "These energies put the crystal 27 meV per atom above its competing phases of other formulas, which is within the functional's error, so it is taken as level with them, which narrows the chemical potentials' range or fixes them.", "At a charge of +1 the defect can capture an electron from the conduction-band bottom, which frees 1.53 eV. The atoms then move, by 9.4 amu^½ Å in mass-weighted distance, and give 1.00 eV to phonons, so the emission peaks at 0.53 eV. Of that relaxation, 0.12 eV is the correction for the cell's size, mostly for the ions' polarisation beyond it. The motion and its forces are only those within the cell. By the forces that set off that motion, the phonons' mean energy is 16 meV, and so the Huang–Rhys factor is 62. That makes the band 0.30 eV wide at half its height in the cold, and 0.54 eV at 300 K. The two states' parabolas cross 0.07 eV up, which is the classical barrier to capture without light. Any error in HSE06's gap passes into these energies. This capture is at the level (+1/0), 1.47 eV above the valence-band top and 1.53 eV below the conduction-band bottom. That isn't among the levels above, since the state at a charge of +1 misses being stable by 0.17 eV where it comes nearest. In that state, with one unpaired electron and 42% of the atoms' spin on two Mg, one Se and one Zn, its 2 nearest Zn (at first 2.47 Å away) move about 0.45 Å outwards, and its 2 nearest Mg (at first 2.57 Å away) move about 0.15 Å inwards. Stiff modes rule the phonons' mean energy, so the Huang–Rhys factor is a lower bound. By these energies so much of what the capture frees goes to phonons that it would hardly give light, so its peak and width are only for information. In our tests in GaN, this method's emission peaks were 0.15 to 0.9 eV too low.", "With the Fermi level at the valence-band top, the formation energy is 12.56 eV at a charge of −3 and 16.98 eV at −4. By these runs those charges are never stable, and in a larger cell the defect may not keep them.", "With the Fermi level less than 0.38 eV above the valence-band top its energy is below zero, so it would form until it had pushed the Fermi level back.", "Only the nearest neighbours are listed, so longer bonds may be left out. HSE06 often makes so wide a gap too narrow, by a few tenths of an eV or, in the widest, by over 2 eV, so levels may lie further from one edge or both than is given, and one just inside the true gap may be missed. The edges' error also passes into the formation energies of charged states, and of those with a shallow or localised carrier.", "Another form of this crystal is 3 meV per atom lower, so this one may be unstable to a distortion that this supercell can't hold."]}, "run_times": {"this_property": ["Our DFT code, r²SCAN single point, 2 runs (8 atoms): 7 s (54 k-points) and 10 s (192 k-points) on 4 vCPUs (AMD EPYC).", "Our DFT code, r²SCAN single point with band energies, 2 runs (8 atoms, 54 k-points): 8 s (bands at 4 k-points) and 16 s (bands at 78 k-points) on 4 vCPUs (AMD EPYC).", "Our DFT code, HSE06 single point (8 atoms, 54 k-points): 43 s on 16 vCPUs (Intel Xeon).", "Our DFT code, r²SCAN single point with band energies (8 atoms, 108 k-points, bands at 4 k-points): 7 s on 4 vCPUs (AMD EPYC).", "Our DFT code, r²SCAN DFPT Γ-point phonons, permittivity and Born charges with their ground state (8 atoms, 90 k-points, further k-points of its own for the field's response): 95 s on 16 vCPUs (Intel Xeon).", "pydefect, finite-size charge corrections, 24 runs: 1 to 4 s each on 4 vCPUs, summing to 28 s.", "Its runs, timed or not, include those on the perfect crystal, and any on an element, but not those behind its hull of competing phases."]}}